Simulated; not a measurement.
{"formula": "Sr4HgF10", "space_group": "I4/m", "property": "band gap", "method": {"name": "HSE06, without phonons or spin–orbit coupling, but for the values that name the coupling", "program": "dft"}, "notes": ["The change that spin–orbit coupling makes to the gap is from HSE06 made self-consistent with it.", "Coordinates of k are in the reciprocal axes of the conventional cell."], "structure": {"cell": {"a": 9.079, "c": 5.745}, "sites": [["Sr", "8h", 0.2015, 0.3998, 0], ["Hg", "2a", 0, 0, 0], ["F", "4d", 0, 0.5, 0.25], ["F", "16i", 0.0987, 0.1964, 0.245]], "relaxed_in": "r²SCAN", "starting_structure": "a calculated one from the Alexandria database"}, "values": {"band_gap_eV": 5.72, "gap_type": "indirect", "valence_top_at": "zone-boundary point k = (1, 0, 0)", "conduction_bottom_at": "Γ", "least_direct_gap_eV": 5.81, "least_direct_gap_at": "Γ", "band_gap_with_spin_orbit_eV": 5.52, "least_direct_gap_with_spin_orbit_eV": 5.61}, "ground_state": {"method": "r²SCAN", "program": "dft", "energy_above_hull_meV_per_atom": 6, "band_gap_eV": 4.3, "band_gap_with_spin_orbit_eV": 4.09, "magnetic_order": "none"}, "notes_on_the_results": {"on_the_method": {"known_error": "In our tests on ten ionic halides to which it gave 4 to 6 eV, HSE06 was 1.1 to 2.6 eV narrower than the measured band gap."}}, "run_times": {"this_property": ["HSE06 single point with band energies, 2 runs (15 atoms, bands at 1 k-point): 8 s (3×3×3 k-mesh) and 13 s (24 k-points) on 16 vCPUs (Intel Xeon).", "HSE06+SOC single point with band energies (15 atoms, 3×3×3 k-mesh, bands at 1 k-point): 54 s on 16 vCPUs (Intel Xeon).", "Together these used 20 vCPU-minutes."]}}